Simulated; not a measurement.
{"formula": "MgO", "space_group": "Ibam", "property": "orbital make-up of the electronic states", "method": {"name": "r²SCAN, with Löwdin's projections of the states", "program": "our DFT code", "known_error": "In our tests on 61 crystals, our DFT code and VASP agreed within 0.05 eV on a centre and 1 point on a share nine times in ten, but another choice of orbitals often changes a share by 10 to 60% of itself, and typically moves a centre by 0.1 eV, or by 0.3 for an early metal's d and 0.7 for a metal's p."}, "notes": ["Our DFT code projects the states on free atoms' orbitals, made orthogonal by Löwdin's method, and our own script averages over energy, so counts and shares are approximate.", "A shell's centre is the mean energy of the middle 80% of its filled states, over all its element's atoms, and its marks are the means around their 10% and 90% points. Its count includes its share of the bonds, so a formally empty shell has one too.", "What a shell has below the lowest energy that is counted, as in the 2s bands of N, O and F, is left out, so its count can be short.", "Energies are from the valence-band top, and states are counted down to −12 eV. A shell may have gaps between its marks, so its centre is a mean and needn't be a level. Weight in a distant band can pull a mark far out, and the centre too.", "The shares of the highest filled and the lowest empty state are means over any states that are degenerate with them. Those within 0.3 eV can differ, since a flatter band nearby can outweigh that state.", "The remaining notes are on the crystal's structure and ground state.", "The gap in r²SCAN is typically 20 to 30% too narrow, by our tests."], "caution": "Some of these results are doubtful; see the notes after them.", "structure": {"cell": {"a": 6.083, "b": 21.391, "c": 4.168}, "sites": [["Mg", "8j", 0.165, 0.1282, 0], ["Mg", "8j", 0.1657, 0.2906, 0], ["Mg", "8j", 0.1671, 0.4524, 0], ["O", "8j", 0.1656, 0.8717, 0], ["O", "8j", 0.1658, 0.7094, 0], ["O", "8j", 0.1713, 0.5475, 0]], "relaxed_in": "r²SCAN", "starting_structure": "a calculated one from the Alexandria database"}, "values": {"filled_shells": {"O 2p": {"electrons_per_atom": 5.5, "centre_eV": -1.79, "lower_mark_eV": -3.5, "upper_mark_eV": -0.6}}, "shares_within_0.3_eV_of_the_valence_band_top_percent": {"O 2p": 98, "the rest": 2}, "shares_within_0.3_eV_of_the_conduction_band_bottom_percent": {"O 2p": 4, "the rest": 96}, "shares_of_the_highest_filled_state_percent": {"O 2p": 99, "the rest": 1}, "shares_of_the_lowest_empty_state_percent": {"the rest": 100}}, "ground_state": {"method": "r²SCAN", "program": "our DFT code", "energy_above_hull_meV_per_atom": 91, "magnetic_order": "none"}, "notes_on_the_results": {"notes": ["The rest of the states lies in shells that aren't named, such as most elements' outer s, or in no orbital, as between the atoms. At the conduction-band bottom it is so large that the named shells are a poor description. Most metals' empty p shells aren't projected on, so their neighbours' counts and shares take in part of that weight.", "The remaining notes are on the crystal's structure and ground state.", "The crystal lies 91 meV per atom above another structure of this formula, a measured one (COD 9006768) in space group Fm-3m."]}, "run_times": {"this_property": ["Our DFT code, r²SCAN single point with density of states (24 atoms, 6×6×6 k-mesh, 14×14×14 k-mesh for the density of states): 58 s on 16 vCPUs (AMD EPYC)."]}}